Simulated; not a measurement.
{"formula": "Re3S4Br", "space_group": "P2_1/c", "property": "electric field gradients and quadrupole couplings", "method": {"name": "r²SCAN", "program": "dft", "known_error": "In our tests on 74 crystals, 83 quadrupole couplings of various elements lay typically 10% from the measured ones, and within 25% four times in five, though small ones can be far off."}, "notes": ["The gradients are for atoms at rest. Vzz is the tensor's principal value of largest size. A coupling is the size of eQVzz/h, for the isotope's tabulated quadrupole moment Q (Stone, IAEA, INDC(NDS)-0833, 2021). A site's number counts its element's sites in the structure's order. The gradients are calculated with harder PAW data than usual, which can change the gradients at elements other than Re by about a tenth.", "Spin–orbit coupling is left out, which can move the gradients at and beside Re. In our tests it moved some heavy elements' by next to nothing, and Bi's in Bi₂Se₃ by over half.", "The remaining notes are on the crystal's structure and ground state.", "The gap in r²SCAN is typically 20 to 30% too narrow, by our tests."], "caution": "Some of these results are doubtful; see the notes after them.", "values": {"sites": {"Re1": {"Vzz_1e21_V_per_m2": 12.2, "asymmetry": 0.68, "Vzz_axis": "towards a neighbouring Br", "isotope": "187Re", "quadrupole_coupling_size_MHz": 573, "highest_NQR_line_MHz": 160}, "Re2": {"Vzz_1e21_V_per_m2": 12.6, "asymmetry": 0.51, "Vzz_axis": "at 80° to its shortest bond (to S)", "isotope": "187Re", "quadrupole_coupling_size_MHz": 593, "highest_NQR_line_MHz": 170}, "Re3": {"Vzz_1e21_V_per_m2": -11.5, "asymmetry": 0.86, "Vzz_axis": "towards a neighbouring S", "isotope": "187Re", "quadrupole_coupling_size_MHz": 541, "highest_NQR_line_MHz": 147}, "S1": {"Vzz_1e21_V_per_m2": -0.86, "asymmetry": 0.17, "isotope": "33S", "quadrupole_coupling_size_MHz": 1.44, "highest_NQR_line_MHz": 0.722}, "S2": {"Vzz_1e21_V_per_m2": 3.91, "asymmetry": 0.91, "isotope": "33S", "quadrupole_coupling_size_MHz": 6.56, "highest_NQR_line_MHz": 3.71}, "S3": {"Vzz_1e21_V_per_m2": 1.12, "asymmetry": 0.69, "isotope": "33S", "quadrupole_coupling_size_MHz": 1.89, "highest_NQR_line_MHz": 1.02}, "S4": {"Vzz_1e21_V_per_m2": 0.53, "asymmetry": 0.92, "isotope": "33S", "quadrupole_coupling_size_MHz": 0.89, "highest_NQR_line_MHz": 0.503}, "Br": {"Vzz_1e21_V_per_m2": 35.7, "asymmetry": 0.86, "isotope": "79Br", "quadrupole_coupling_size_MHz": 266, "highest_NQR_line_MHz": 149}}}, "structure": {"cell": {"a": 6.411, "b": 11.577, "c": 11.274, "beta": 113.61}, "sites": [["Re", "4e", 0.0328, 0.064, 0.1555], ["Re", "4e", 0.0346, 0.1445, 0.9425], ["Re", "4e", 0.3065, 0.5225, 0.5617], ["S", "4e", 0.2234, 0.7121, 0.4685], ["S", "4e", 0.2745, 0.0582, 0.8479], ["S", "4e", 0.2838, 0.5948, 0.7542], ["S", "4e", 0.347, 0.1694, 0.1489], ["Br", "4e", 0.0975, 0.1416, 0.3859]], "relaxed_in": "r²SCAN", "starting_structure": "a calculated one from the Materials Project"}, "ground_state": {"method": "r²SCAN", "program": "dft", "energy_above_hull_meV_per_atom": 0, "magnetic_order": "none"}, "notes_on_the_results": {"notes": ["By Löwdin's projections, Re1's d orbitals hold 5.80 electrons, and dxy + dx²−y² − (dxz + dyz)/2 − dz² is +0.04, with z along the axis of Vzz; Re2's d orbitals hold 5.80 electrons, and dxy + dx²−y² − (dxz + dyz)/2 − dz² is +0.05, with z along the axis of Vzz; Re3's d orbitals hold 5.83 electrons, and dxy + dx²−y² − (dxz + dyz)/2 − dz² is −0.05, with z along the axis of Vzz. These counts move charge from anions to cations, so they compare only between sites with like neighbours, and to about 0.03 electron. A positive imbalance makes Vzz more positive, but uneven p orbitals, which aren't counted, often outweigh it.", "Where the asymmetry is near 1, Vzz's sign and axis say little."]}, "run_times": {"this_property": ["r²SCAN single point with electric field gradients (32 atoms, 60 k-points, 800 eV cutoff): 1.8 min on 16 vCPUs (AMD EPYC).", "r²SCAN single point (32 atoms, 60 k-points): 44 s on 16 vCPUs (AMD EPYC).", "Together these used 40 vCPU-minutes."]}}